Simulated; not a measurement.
{"formula": "CeFe4P12", "space_group": "Im-3", "property": "relaxed structure and ground state", "method": {"name": "revPBE+D3", "program": "dft", "in_general": "The crystal is relaxed with density functional theory in a plane-wave PAW code, using revPBE+D3, with spin. That is revPBE, a GGA functional, with the D3(BJ) correction for dispersion forces. DFT starts from a learned potential's guess (PET-MAD or PET-OMat) where that lies near the starting structure, and from the starting structure too where the guess goes far. A few collinear magnetic orders are tried wherever a moment survives, and the relaxation keeps the starting symmetry unless such an order lowers it. All this is at 0 K, for perfectly ordered crystals, without zero-point energy, spin–orbit coupling or a Hubbard U."}, "notes": ["Ce's 4f electrons are in the valence. Functionals often place such levels poorly, and we haven't tested revPBE+D3 on them."], "values": {"volume_Å3_per_atom": 13.14, "density_g_per_cm3": 5.46, "formation_energy_eV_per_atom": -0.849, "band_gap_eV": 0.47, "least_direct_gap_eV": 0.56, "magnetic_order": "none"}, "structure": {"cell": {"a": 7.645}, "sites": [["Ce", "2a", 0, 0, 0], ["Fe", "8c", 0.25, 0.25, 0.25], ["P", "24g", 0, 0.1519, 0.3516]], "relaxed_in": "revPBE+D3", "starting_structure": "a calculated one from the Materials Project", "before_relaxation": {"space_group": "Im-3", "cell": {"a": 7.751}, "sites": [["Ce", "2a", 0, 0, 0], ["Fe", "8c", 0.25, 0.25, 0.25], ["P", "24g", 0, 0.1509, 0.3515]]}}, "notes_on_the_results": {"notes": ["Relaxed CeFe₄P₁₂: space group Im-3, 17 atoms in the primitive cell, 13.14 Å³ per atom, 5.46 g/cm³", "Neighbours: Ce has 12 P at 2.93 Å and 8 Fe at 3.31 Å [distorted CeP₁₂ icosahedron]. Fe has 6 P at 2.20 Å and 2 Ce at 3.31 Å [FeP₆ octahedron, angles 82 to 98°]. P has 2 Fe at 2.20 Å, 2 P at 2.27 and 2.32 Å and 1 Ce at 2.93 Å. The shortest Fe–Fe distance is 3.82 Å.", "Formation energy: −0.849 eV per atom, from fcc Ce (space group Fm-3m), ferromagnetic bcc Fe (space group Im-3m) and black P (space group Cmce; measured enthalpies usually start from red P or else from white P, which lies higher).", "Magnetism: no moments. No lower state came from starting with parallel or opposed spins.", "Band gap (revPBE+D3): 0.47 eV, indirect, from Γ to N. The least direct gap is 0.56 eV, at Γ."]}, "run_times": {"this_calculation": ["revPBE+D3 single point, 5 runs (17 atoms): from 5 s (4×4×4 k-mesh, light settings) to 82 s (6×6×6 k-mesh, spin-polarised, light settings) on 4 vCPUs (Intel Xeon), summing to 3.2 min.", "revPBE+D3 single point, 3 runs (spin-polarised, light settings): from 17 s (17 atoms, 5×5×5 k-mesh) to 30 s (34 atoms, 108 k-points) on 16 vCPUs, summing to 76 s.", "revPBE+D3 relaxation (17 atoms, 5×5×5 k-mesh, 5 steps): 38 s on 4 vCPUs (Intel Xeon).", "revPBE+D3 single point with band energies, 2 runs (17 atoms, 5×5×5 k-mesh): 9 s (bands at 9 k-points) and 14 s (bands at 35 k-points) on 4 vCPUs (Intel Xeon).", "s-dftd3, D3 dispersion energies at several volumes (17 atoms): 1 s on 4 vCPUs (Intel Xeon).", "Together these used 37 vCPU-minutes."]}}